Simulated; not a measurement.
{"property": "migration barrier of a dopant or an impurity", "host": "W", "host_structure": "bcc", "guest": "Zn", "defect": "Zn on a site of W, paired with a vacancy of W", "definition": "The highest point of the lowest path that was found on which the guest can travel without end in at least one direction, counted from the defect's lowest form (a form is a relaxed local minimum). As for diffusion in equilibrium, the path needn't pass through that form, though a guest that starts there has to get out of it first. Only paths on which the vacancy stays within 4.5 Å of the guest's site count, so the path has any way that the vacancy needs round the guest as well as their exchange. It leaves out the energy to form the vacancy.", "method": "Plane-wave PAW DFT in our DFT code, on the host's r²SCAN lattice, with the supercell fixed and all atoms free. Forms were relaxed from many starts and joined by climbing-image elastic bands, in r²SCAN at 420 eV, in 128 sites with 2×2×2 k-points. In all it took 11 relaxations and 12 bands in r²SCAN. r²SCAN's barrier is from single points on the deciding structures, at 520 eV with 4×4×4 k-points. It has no spin polarisation. There is no zero-point, thermal, spin–orbit or added dispersion term.", "known_errors": "r²SCAN missed 10 measured activation energies of solutes in Cu and Al by 0.23 eV on average (at worst 0.56 too low). No other host was checked. The search can miss a lower form or path. A second one, with other random starts and twice the effort, moved 3 of 97 barriers by over 0.1 eV. VASP, on the same structures, came within 0.02 eV of 18 r²SCAN barriers of closed-shell defects in hosts with a gap, on average, and 0.11 at worst.", "migration_barrier_eV": {"r2SCAN": 2.07}, "r2SCAN_barrier_is_for_travel": "in all three dimensions", "highest_hop_in_which_the_guest_moves": {"top_over_the_lowest_form_eV": {"r2SCAN": 0.38}, "top_over_its_own_lower_end_in_r2SCAN_as_relaxed_eV": 0.39}, "diffusion_by_thermal_vacancies": {"about": "The activation energy is the formation energy, less the binding (positive if they attract), plus the migration barrier, all in r²SCAN.", "r2SCAN_vacancy_formation_eV": 3.67, "r2SCAN_binding_of_the_lowest_pair_eV": 0.3, "r2SCAN_activation_energy_eV": 5.45}, "directions": {"about": "These are r²SCAN's as relaxed, and those by extent count from form A. Directions and planes are in the conventional cell, and stand for their equivalents, which together may span more dimensions than one path does. All but the lowest had a lighter search, and so are upper bounds.", "r2SCAN_barriers_by_extent_of_travel_eV": {"in all three dimensions": 1.88}}, "path": {"about": "Structures and energies here are r²SCAN's as relaxed, before the final single points, and energies count from form A. A letter stands for all of a form's copies by symmetry, and a hop may be taken either way. Up to five of the lowest forms are listed, with those on the path. Other atoms than those named may lie well off their sites.", "forms": {"A": {"r2SCAN_energy_eV": 0.0, "is": "Zn on a site of W, with a site of W empty 2.7 Å from its own. Nearest to the guest are 10 W at 2.72 to 3.00 Å and 3 W at 3.27 Å."}, "B": {"r2SCAN_energy_eV": 0.37, "is": "Zn on a site of W, with a site of W empty 4.5 Å from its own. Nearest to the guest are 8 W at 2.76 to 2.77 Å and 6 W at 3.12 to 3.14 Å."}, "C": {"r2SCAN_energy_eV": 0.55, "is": "Zn on a site of W, with a site of W empty 3.2 Å from its own. Nearest to the guest are 8 W at 2.75 to 2.78 Å and 5 W at 3.12 to 3.16 Å."}}, "hops": [{"hop": 1, "between": ["A", "B"], "largest_moves": "W by 2.7 Å", "r2SCAN_energies_along_it_eV": [0.0, 0.6, 1.57, 1.88, 1.85, 1.46, 0.75, 0.37], "is_the_highest": true}, {"hop": 2, "between": ["A", "A"], "largest_moves": "Zn by 2.3 Å", "r2SCAN_energies_along_it_eV": [0.0, 0.11, 0.31, 0.39, 0.31, 0.12, 0.0]}], "a_sequence_of_hops_that_repeats": [1, 1, 2], "at_the_highest_saddle": "Nearest to the guest are 10 W at 2.71 to 3.03 Å and at least 2 W at 3.26 to 3.28 Å."}, "r2SCAN_as_relaxed_by_sites_in_the_supercell_eV": {"128": 1.88}, "structures": {"about": "The cells are the host's r²SCAN ones. The atoms are those within 4.5 Å of the guest, in Å from it, as r²SCAN relaxed them. The saddle needn't lie beside the lowest form.", "space_group": "Im-3m (229)", "conventional_cell_ang": [[3.169, 0.0, 0.0], [0.0, 3.169, 0.0], [0.0, 0.0, 3.169]], "supercell_ang": [[0.0, 12.676, 0.0], [12.676, 0.0, 0.0], [0.0, 0.0, -12.676]], "lowest_form": ["Zn 0.00 0.00 0.00", "W 1.48 -1.72 -1.48", "W -1.72 1.48 -1.48", "W 1.48 1.48 1.72", "W 1.46 -1.70 1.70", "W -1.70 1.46 1.70", "W -1.70 -1.70 -1.46", "W -1.71 -1.71 1.71", "W 3.00 -0.11 0.11", "W -0.11 3.00 0.11", "W -0.11 -0.11 -3.00", "W -0.12 -0.12 3.26", "W -0.12 -3.26 0.12", "W -3.26 -0.12 0.12", "W 3.03 3.03 0.11", "W 3.03 -0.11 -3.03", "W -0.11 3.03 -3.03", "W -0.12 -3.30 -3.04", "W 3.04 -3.30 0.12", "W 3.04 -0.12 3.30", "W -0.12 3.04 3.30", "W -3.30 3.04 0.12", "W -3.30 -0.12 -3.04"], "highest_saddle": ["Zn 0.00 0.00 0.00", "W 1.45 1.45 1.76", "W -1.73 1.47 -1.49", "W 1.47 -1.73 -1.49", "W -1.73 1.45 1.70", "W 1.45 -1.73 1.70", "W -1.70 -1.70 -1.47", "W -1.72 -1.72 1.69", "W -0.12 -0.12 -3.02", "W -0.17 3.02 0.13", "W 3.02 -0.17 0.13", "W -0.14 -0.14 3.25", "W -0.13 -3.27 0.11", "W -3.27 -0.13 0.11", "W 2.28 2.28 -0.66", "W 3.02 -0.09 -3.01", "W -0.09 3.02 -3.01", "W -0.14 3.04 3.29", "W 3.04 -0.14 3.29"]}, "warnings_in_any_run_including_those_set_aside": {"cutoff_below_recommended": "The cutoff of 420 eV is below the recommended 500 eV."}, "run_times": ["a stretch of the search, which is many r²SCAN relaxations and elastic bands, in our DFT code, 3 runs (127 atoms): 1,165 to 6,364 s each on 32 vCPUs (AMD EPYC).", "r²SCAN single point, at the higher cutoff and on the finer mesh, in our DFT code, 4 runs (127 atoms): 310 to 399 s each on 16 vCPUs (AMD EPYC).", "r²SCAN single point, at the higher cutoff and on the finer mesh, in our DFT code, 4 runs (127 atoms): 446 to 552 s each on 32 vCPUs (AMD EPYC).", "r²SCAN relaxation and single point of a cell without the pair, in our DFT code, 3 runs (127 to 128 atoms): 449 to 508 s each on 16 vCPUs (AMD EPYC).", "r²SCAN relaxation and single point of a cell without the pair, in our DFT code, 3 runs (127 to 128 atoms): 595 to 643 s each on 32 vCPUs (AMD EPYC)."]}